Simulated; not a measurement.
{"material": "amorphous Ge₃₅As₃₃Te₃₂", "nominal_atomic_percent": {"As": 33.0, "Ge": 35.0, "Te": 32.0}, "how_its_cells_were_made": "A learned potential (a NEP) cooled 6 melts of about 100 atoms (starting temperature 1200 K) at 0.7 K/ps, under 0.3 GPa, and another, PET-MAD, annealed them. VASP, in r²SCAN+rVV10 without spin, then relaxed each glass's atoms and volume at 0 K. The melts were cooled under a load, which was chosen to bring six trial glasses near their measured densities. So fast a quench leaves more disorder than a real glass has, and the composition may really crystallise or unmix.", "cell": "Number 5 of 6. One cell's values scatter about the glass's.", "atoms_in_the_cell": {"As": 32, "Ge": 34, "Te": 31}, "structure": {"method": "A learned potential's quench, last relaxed in r²SCAN+rVV10 by our DFT code.", "cubic_cell_side_angstrom": 14.0, "positions_angstrom": {"As": [[2.96, 6.36, 13.07], [7.5, 2.45, 5.22], [11.8, 11.42, 9.36], [13.9, 0.14, 2.94], [11.57, 13.01, 13.49], [10.17, 11.19, 0.44], [8.36, 2.1, 1.64], [9.6, 12.0, 2.73], [8.6, 3.9, 6.98], [3.84, 11.81, 12.47], [3.34, 1.15, 3.77], [9.07, 6.98, 9.73], [4.52, 9.94, 6.8], [5.19, 13.66, 1.85], [6.82, 12.02, 0.99], [1.64, 9.55, 0.51], [8.13, 3.83, 3.33], [5.62, 1.5, 12.2], [8.67, 6.05, 5.74], [4.67, 12.38, 6.39], [4.28, 9.97, 3.15], [5.01, 6.63, 5.23], [4.45, 8.55, 1.2], [1.19, 2.24, 3.27], [5.96, 13.05, 11.99], [9.78, 5.76, 1.74], [0.94, 13.42, 6.42], [3.48, 8.51, 5.02], [0.39, 8.31, 2.29], [2.05, 11.11, 3.45], [2.26, 6.65, 2.69], [13.94, 11.27, 0.04]], "Ge": [[12.45, 1.3, 7.49], [3.25, 13.29, 0.35], [7.98, 1.64, 11.45], [1.72, 12.33, 8.55], [13.97, 2.6, 10.61], [6.04, 1.64, 0.64], [9.92, 0.44, 2.73], [8.86, 9.3, 10.64], [5.44, 10.36, 13.76], [9.62, 1.18, 5.11], [10.01, 7.13, 7.44], [13.39, 7.5, 9.48], [6.65, 10.83, 3.13], [6.93, 7.93, 6.2], [9.83, 3.67, 0.35], [2.82, 12.98, 4.87], [1.43, 5.33, 0.72], [2.14, 1.38, 7.43], [1.28, 12.56, 1.6], [6.83, 7.04, 8.6], [12.61, 9.51, 7.99], [13.25, 6.51, 1.02], [5.77, 12.88, 9.46], [5.39, 5.21, 11.17], [2.23, 3.02, 1.16], [10.72, 4.28, 9.84], [12.25, 10.08, 1.45], [3.43, 5.44, 6.88], [2.25, 9.97, 7.74], [12.0, 0.58, 1.38], [6.27, 7.02, 2.17], [13.02, 7.38, 4.9], [9.49, 13.15, 9.26], [6.99, 8.94, 12.32]], "Te": [[2.08, 7.53, 8.69], [1.11, 5.57, 4.82], [10.44, 9.47, 6.48], [0.62, 3.37, 8.06], [7.38, 1.02, 8.92], [1.35, 8.3, 12.26], [12.0, 11.56, 3.69], [4.75, 3.75, 1.58], [7.79, 10.93, 8.89], [12.87, 4.99, 11.27], [3.13, 0.33, 9.64], [5.83, 4.57, 8.5], [0.23, 10.14, 6.04], [12.09, 5.22, 3.05], [8.14, 8.74, 3.17], [11.31, 9.87, 11.45], [5.22, 8.06, 10.53], [9.07, 13.68, 12.84], [10.47, 13.21, 6.69], [7.4, 6.77, 13.69], [7.0, 12.39, 5.19], [12.26, 2.75, 13.94], [12.43, 6.06, 7.35], [4.11, 2.33, 6.0], [2.74, 4.73, 11.04], [13.86, 12.7, 10.32], [11.15, 3.16, 5.92], [11.42, 1.62, 9.98], [2.07, 1.34, 13.17], [10.99, 7.12, 13.79], [8.77, 4.13, 11.9]]}}, "density": {"method": "The volume that VASP's r²SCAN+rVV10 gave after the learned potential's quench.", "known_error": "It was about 4% under the measured density in 32 chalcogenide glasses and films.", "g_per_cm3": 5.34}, "thermal_conductivity": {"method": "Calculated by the harmonic theory of Allen and Feldman, in r²SCAN+rVV10 without spin, by our plane-wave PAW DFT code. That relaxed the cell's atoms again at its volume, to 0.003 eV/Å, and found its force constants by perturbation theory, at 300 eV and Γ. They were interpolated to 4×4×4 wavevectors, with the long-ranged forces of the Born charges. A mode's diffusivity sums its couplings to the others by the heat flux, and we gave that sum's delta function a Gaussian's standard deviation of 0.4 meV, which is four spacings of the lower half of the modes. The modes have Bose–Einstein statistics, and the structure is frozen at every temperature. Anharmonicity, the long free paths of sound waves, any electrons' heat and a film's interfaces are left out.", "known_error": "It usually reads low, and it failed its check on changes. For about 35 chalcogenide glasses and films at room temperature, it gave a median of about 0.75 of the measured value, and 0.6 to 1.15 for eight in ten. Most bulk selenides read about 0.7, as did Ge₂Sb₂Te₅, the best-measured film, while one laboratory's films and two Te-rich glasses mostly read high. It followed the changes among bulk Ge–Ga–Se glasses, but among like tellurides it did worse than assuming none. Other temperatures are unchecked, and many such glasses soften or crystallise below 600 K.", "at_300_k_w_per_m_k": 0.173, "along_x_y_and_z_at_300_k_w_per_m_k": [0.174, 0.181, 0.163], "by_temperature_w_per_m_k": {"100 K": 0.157, "150 K": 0.166, "200 K": 0.17, "250 K": 0.172, "300 K": 0.173, "400 K": 0.174, "500 K": 0.174, "600 K": 0.175}}, "dielectric_response": {"method": "Perturbation theory in r²SCAN+rVV10 by our DFT code, on one shifted k-point, with the ions' part from the harmonic modes at Γ. One soft mode can dominate that part in a cell.", "known_error": "These weren't checked against measurements, and defect levels in a quenched cell's gap can inflate them. In 99 chalcogenide cells the electronic constant was a median 6% above that of a method in VASP, and the static one 9%. In this cell, the program warned that the k-points may be too few for this response.", "electronic_dielectric_constant": 20.1, "static_dielectric_constant": 32.8, "mean_born_charges_e": {"As": -0.33, "Ge": 1.9, "Te": -1.75}}, "run_times": ["r²SCAN+rVV10 relaxation, perturbation theory with a field and Allen–Feldman sums in our DFT code (97 atoms): 860 s on 16 vCPUs (AMD EPYC)."]}